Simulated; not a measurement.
{"pair": "Ru–I", "atomic_numbers": [44, 53], "series": ["Short-range repulsion between Ru and another atom", "Short-range repulsion between I and another atom"], "about": "The energy of two neutral atoms as they're pushed together, over that of the separate atoms in the same method. It sets how an ion scatters and slows in plasma etching, sputtering and implantation. Each value is that of the lowest electronic state found with the nuclei at rest. A real collision can be too fast to stay in that state, and can eject electrons, and in a solid the neighbours change the last few eV.", "method": "All-electron calculations in PySCF, spin-unrestricted, with scalar relativity (spin-free X2C), Gaussian nuclei, density fitting and no spin–orbit coupling. The basis is Dyall's uncontracted all-electron triple-zeta one, to which we added even-tempered diffuse functions, and d and f functions in its gaps. It has no counterpoise correction. Of the functionals, r²SCAN is the main one, and only ωB97M-V has a term for dispersion.", "search": "At each distance r²SCAN searched the spins and the numbers of filled σ, π, δ and φ orbitals, in the like double-zeta basis, with real orbitals and the symmetry C2v. It moved one electron at a time, tried the neighbouring distances' configurations and orbitals, and tried opposite spins on the two atoms. The other methods ranked up to twelve of its configurations within 2 eV of its lowest, in that basis. Its own lowest few and each of theirs were then run in the triple-zeta basis, where each method gives its lowest. They all start from r²SCAN's orbitals, so they can miss a state that it puts higher or lacks, as where Hartree–Fock would part the two spins further, or slide into another of the same symmetry. No solution's stability was tested, so one may be a saddle point, and too high. For each free atom, up to eight within 2 eV were run in every method. A d-block atom was also run from every high-spin filling of its s and d orbitals, and of their hybrids. Under about 100 eV, Hartree–Fock then made a like search of its own for the pair, and gives the lower of its two results. MP2 and CCSD(T) weren't run on that search's states.", "correlated_methods": "CCSD(T) is unrestricted MP2 in the triple-zeta basis, plus the difference between CCSD(T) and MP2 in the double-zeta one, without its highest empty orbitals. For the pair it's the lowest over the configurations that are lowest in r²SCAN, ωB97M-V or MP2. A run with an amplitude over 0.6 has broken down, and isn't counted, for the pair or for an atom. CCSD(T) also needs the same Hartree–Fock determinant in both bases. So under 100 eV it isn't given where a jump in the difference between their MP2 correlation energies suggests otherwise, as at about 0.2% of points. MP2 and CCSD(T) correlate the outer 33 of the 97 electrons, and are given only at distances where a gap still lies between those and the rest. In MP2 tests of four heavy pairs that freeze shallow shells, that raised the repulsion by up to 4% at 20 to 110 eV, and by up to 16% at a few eV.", "formulas": "ZBL, Kr–C and Molière aren't calculations of this pair. They're the general screened Coulomb formulas that simulators of sputtering and implantation use, with the last two on Firsov's screening length, as in SDTrimSP's manual (Mutzke et al., report IPP 2019-02).", "numerical_checks": "A sample of 89 pairs was searched again, about twice as widely. Atoms with open d shells are the hardest to search, and there is one such atom in 39 of those pairs, and two in 14. Of the sample's 1845 distances, the second search was over 0.05 eV lower at 5 (at worst by 0.08 eV, for Mg–La at 2.2 Å, or 4% of its energy of 2.11 eV), and the first at 4 (at worst by 0.12 eV, for Br–Zr at 2 Å, or 7.1% of its energy of -1.67 eV). At 24 test geometries of 12 pairs, a much finer grid, exact integrals on the same density, and dropping fewer nearly dependent functions each moved r²SCAN's repulsion by at most 0.004 eV, and at most 0.7%.", "lab_check": "This sort of pair hasn't been checked against measurements, which we have only for pairs of noble gases. Pairs of noble gases missed our check against 26 curves of 14 pairs, which were fitted to the scattering of fast beams between 1954 and 1974, and mostly come from one review (Leonas, Sov. Phys. Usp. 15, 266 (1973)). At the middles of those curves, from 0.4 to 78 eV, r²SCAN's closest approach is off by a mean 5.4% (the mark was 5%, the signed mean is +3.7% and the worst 13%), CCSD(T)'s by 5.4% and the ZBL formula's by 9.7%. In its changes between pairs, of a mean 0.61 Å, r²SCAN is off by 21% (the mark was a third), with the right sign in 219 of the 222 over 0.1 Å.", "free_atoms_in_r²SCAN": {"Ru": {"spin": 4, "highest_filled_level_eV": -4.29}, "I": {"spin": 1, "highest_filled_level_eV": -7.0}}, "energies_eV": [{"distance_Å": 0.35, "r²SCAN": 8839.2, "LDA": 8813.0, "PBE0": 8833.5, "ωB97M-V": 8838.7, "Hartree–Fock": 8856.2, "MP2": 8849.1, "CCSD(T)": 8850.8, "ZBL": 9060.8, "Kr–C": 8418.7, "Molière": 9479.1}, {"distance_Å": 0.4, "r²SCAN": 6098.3, "LDA": 6076.7, "PBE0": 6094.4, "ωB97M-V": 6098.6, "Hartree–Fock": 6114.6, "MP2": 6107.2, "CCSD(T)": 6109.2, "ZBL": 6255.3, "Kr–C": 5776.1, "Molière": 6800.4}, {"distance_Å": 0.45, "r²SCAN": 4405.5, "LDA": 4387.0, "PBE0": 4402.8, "ωB97M-V": 4406.1, "Hartree–Fock": 4421.5, "MP2": 4413.3, "CCSD(T)": 4415.7, "ZBL": 4440.1, "Kr–C": 4068.8, "Molière": 4984.0}, {"distance_Å": 0.5, "r²SCAN": 3278.4, "LDA": 3263.1, "PBE0": 3276.9, "ωB97M-V": 3279.9, "Hartree–Fock": 3295.3, "MP2": 3285.4, "CCSD(T)": 3288.0, "ZBL": 3223.5, "Kr–C": 2929.4, "Molière": 3710.6}, {"distance_Å": 0.6, "r²SCAN": 1872.7, "LDA": 1859.3, "PBE0": 1871.0, "ωB97M-V": 1873.5, "Hartree–Fock": 1888.5, "MP2": 1876.4, "CCSD(T)": 1879.0, "ZBL": 1790.6, "Kr–C": 1599.8, "Molière": 2126.3}, {"distance_Å": 0.7, "r²SCAN": 1079.9, "LDA": 1069.7, "PBE0": 1079.0, "ωB97M-V": 1081.2, "Hartree–Fock": 1092.2, "MP2": 1081.7, "CCSD(T)": 1084.0, "ZBL": 1048.4, "Kr–C": 921.3, "Molière": 1256.7}, {"distance_Å": 0.8, "r²SCAN": 651.5, "LDA": 643.6, "PBE0": 651.2, "ωB97M-V": 652.7, "Hartree–Fock": 663.5, "MP2": 651.5, "CCSD(T)": 654.7, "ZBL": 638.3, "Kr–C": 551.4, "Molière": 758.9}, {"distance_Å": 0.9, "r²SCAN": 411.5, "LDA": 405.3, "PBE0": 411.5, "ωB97M-V": 412.7, "Hartree–Fock": 422.0, "MP2": 411.6, "CCSD(T)": 414.1, "ZBL": 400.9, "Kr–C": 339.4, "Molière": 465.7}, {"distance_Å": 1.0, "r²SCAN": 266.8, "LDA": 261.7, "PBE0": 266.8, "ωB97M-V": 267.5, "Hartree–Fock": 275.1, "MP2": 266.8, "CCSD(T)": 268.7, "ZBL": 258.3, "Kr–C": 213.3, "Molière": 289.4}, {"distance_Å": 1.1, "r²SCAN": 174.6, "LDA": 170.1, "PBE0": 174.5, "ωB97M-V": 175.0, "Hartree–Fock": 181.6, "MP2": 174.0, "CCSD(T)": 175.9, "ZBL": 170.3, "Kr–C": 136.2, "Molière": 181.6}, {"distance_Å": 1.2, "r²SCAN": 113.7, "LDA": 109.7, "PBE0": 113.7, "ωB97M-V": 114.1, "Hartree–Fock": 120.6, "MP2": 112.7, "CCSD(T)": 114.6, "ZBL": 114.5, "Kr–C": 87.96, "Molière": 114.9}, {"distance_Å": 1.3, "r²SCAN": 73.69, "LDA": 70.3, "PBE0": 73.78, "ωB97M-V": 74.3, "Hartree–Fock": 79.92, "MP2": 72.43, "CCSD(T)": 74.39, "ZBL": 78.41, "Kr–C": 57.35, "Molière": 73.26}, {"distance_Å": 1.4, "r²SCAN": 47.73, "LDA": 44.44, "PBE0": 47.77, "ωB97M-V": 48.13, "Hartree–Fock": 53.17, "MP2": 46.1, "CCSD(T)": 47.96, "ZBL": 54.6, "Kr–C": 37.68, "Molière": 46.97}, {"distance_Å": 1.5, "r²SCAN": 30.28, "LDA": 27.32, "PBE0": 30.34, "ωB97M-V": 30.57, "Hartree–Fock": 34.93, "MP2": 28.71, "CCSD(T)": 30.35, "ZBL": 38.6, "Kr–C": 24.91, "Molière": 30.27}, {"distance_Å": 1.6, "r²SCAN": 18.57, "LDA": 16.2, "PBE0": 18.71, "ωB97M-V": 18.93, "Hartree–Fock": 22.71, "MP2": 17.48, "CCSD(T)": 18.8, "ZBL": 27.67, "Kr–C": 16.55, "Molière": 19.59}, {"distance_Å": 1.8, "r²SCAN": 5.625, "LDA": 3.829, "PBE0": 5.806, "ωB97M-V": 5.905, "Hartree–Fock": 9.068, "MP2": 5.095, "CCSD(T)": 5.806, "ZBL": 14.73, "Kr–C": 7.394, "Molière": 8.302}, {"distance_Å": 2.0, "r²SCAN": 0.066, "LDA": -1.4, "PBE0": 0.257, "ωB97M-V": 0.255, "Hartree–Fock": 2.826, "MP2": -0.178, "CCSD(T)": 0.229, "ZBL": 8.156, "Kr–C": 3.348, "Molière": 3.562}, {"distance_Å": 2.2, "r²SCAN": -2.155, "LDA": -3.346, "PBE0": -1.986, "ωB97M-V": -2.075, "Hartree–Fock": -0.03, "MP2": -2.251, "CCSD(T)": -2.02, "ZBL": 4.654, "Kr–C": 1.531, "Molière": 1.544}, {"distance_Å": 2.4, "r²SCAN": -2.864, "LDA": -3.825, "PBE0": -2.731, "ωB97M-V": -2.886, "Hartree–Fock": -1.258, "MP2": -2.896, "CCSD(T)": -2.757, "ZBL": 2.717, "Kr–C": 0.707, "Molière": 0.675}], "closest_approach": {"about": "The turning point of a head-on collision with that energy in the centre-of-mass frame, by interpolating each method's energies.", "values": [{"energy_eV": 1, "distance_Å": {"r²SCAN": 1.95, "LDA": 1.885, "PBE0": 1.96, "ωB97M-V": 1.961, "Hartree–Fock": 2.108, "MP2": 1.936, "CCSD(T)": 1.958, "ZBL": 2.788, "Kr–C": 2.31, "Molière": 2.305}, "formulas'_errors_in_%_of_r²SCAN's_distance": {"ZBL": 42.9, "Kr–C": 18.4, "Molière": 18.2}, "of_the_methods_but_Hartree–Fock": {"spread_in_%_of_r²SCAN's_distance": 3.9, "against_ZBL": "all stop the atoms closer together"}}, {"energy_eV": 3, "distance_Å": {"r²SCAN": 1.873, "LDA": 1.822, "PBE0": 1.88, "ωB97M-V": 1.882, "Hartree–Fock": 1.992, "MP2": 1.86, "CCSD(T)": 1.879, "ZBL": 2.363, "Kr–C": 2.028, "Molière": 2.041}, "formulas'_errors_in_%_of_r²SCAN's_distance": {"ZBL": 26.1, "Kr–C": 8.2, "Molière": 8.9}, "of_the_methods_but_Hartree–Fock": {"spread_in_%_of_r²SCAN's_distance": 3.2, "against_ZBL": "all stop the atoms closer together"}}, {"energy_eV": 10, "distance_Å": {"r²SCAN": 1.712, "LDA": 1.679, "PBE0": 1.715, "ωB97M-V": 1.717, "Hartree–Fock": 1.78, "MP2": 1.7, "CCSD(T)": 1.715, "ZBL": 1.93, "Kr–C": 1.725, "Molière": 1.756}, "formulas'_errors_in_%_of_r²SCAN's_distance": {"ZBL": 12.7, "Kr–C": 0.7, "Molière": 2.6}, "of_the_methods_but_Hartree–Fock": {"spread_in_%_of_r²SCAN's_distance": 2.2, "against_ZBL": "all stop the atoms closer together"}}, {"energy_eV": 30, "distance_Å": {"r²SCAN": 1.502, "LDA": 1.481, "PBE0": 1.502, "ωB97M-V": 1.504, "Hartree–Fock": 1.536, "MP2": 1.491, "CCSD(T)": 1.502, "ZBL": 1.575, "Kr–C": 1.455, "Molière": 1.502}, "formulas'_errors_in_%_of_r²SCAN's_distance": {"ZBL": 4.9, "Kr–C": -3.1, "Molière": 0.0}, "of_the_methods_but_Hartree–Fock": {"spread_in_%_of_r²SCAN's_distance": 1.5, "against_ZBL": "all stop the atoms closer together"}}, {"energy_eV": 100, "distance_Å": {"r²SCAN": 1.23, "LDA": 1.221, "PBE0": 1.23, "ωB97M-V": 1.231, "Hartree–Fock": 1.246, "MP2": 1.227, "CCSD(T)": 1.232, "ZBL": 1.235, "Kr–C": 1.17, "Molière": 1.231}, "formulas'_errors_in_%_of_r²SCAN's_distance": {"ZBL": 0.5, "Kr–C": -4.8, "Molière": 0.1}, "of_the_methods_but_Hartree–Fock": {"spread_in_%_of_r²SCAN's_distance": 0.9, "against_ZBL": "all stop the atoms closer together"}}, {"energy_eV": 300, "distance_Å": {"r²SCAN": 0.973, "LDA": 0.968, "PBE0": 0.973, "ωB97M-V": 0.973, "Hartree–Fock": 0.979, "MP2": 0.973, "CCSD(T)": 0.974, "ZBL": 0.965, "Kr–C": 0.926, "Molière": 0.992}, "formulas'_errors_in_%_of_r²SCAN's_distance": {"ZBL": -0.7, "Kr–C": -4.8, "Molière": 2.0}, "of_the_methods_but_Hartree–Fock": {"spread_in_%_of_r²SCAN's_distance": 0.6, "against_ZBL": "all stop the atoms farther apart"}}, {"energy_eV": 1000, "distance_Å": {"r²SCAN": 0.715, "LDA": 0.713, "PBE0": 0.715, "ωB97M-V": 0.715, "Hartree–Fock": 0.717, "MP2": 0.715, "CCSD(T)": 0.715, "ZBL": 0.709, "Kr–C": 0.685, "Molière": 0.745}, "formulas'_errors_in_%_of_r²SCAN's_distance": {"ZBL": -0.8, "Kr–C": -4.2, "Molière": 4.2}, "of_the_methods_but_Hartree–Fock": {"spread_in_%_of_r²SCAN's_distance": 0.4, "against_ZBL": "all stop the atoms farther apart"}}, {"energy_eV": 3000, "distance_Å": {"r²SCAN": 0.515, "LDA": 0.514, "PBE0": 0.515, "ωB97M-V": 0.515, "Hartree–Fock": 0.516, "MP2": 0.516, "CCSD(T)": 0.516, "ZBL": 0.512, "Kr–C": 0.4963, "Molière": 0.537}, "formulas'_errors_in_%_of_r²SCAN's_distance": {"ZBL": -0.7, "Kr–C": -3.7, "Molière": 4.3}, "of_the_methods_but_Hartree–Fock": {"spread_in_%_of_r²SCAN's_distance": 0.3, "against_ZBL": "all stop the atoms farther apart"}}]}, "momentum_transfer_cross_section": {"about": "The classical scattering integral of 1 − cos θ over the impact area, at that energy in the centre-of-mass frame, by our own quadrature. A calculated curve counts only where it's positive, so the pair's attraction is left out. The nuclear stopping is the energy that the moving atom loses to one at rest, integrated over the impact area, and so is that area times half its loss in a head-on collision. It's for the elements' mean masses, and leaves out electronic stopping.", "values": [{"energy_eV": 100, "area_Å²": {"r²SCAN": 5.44, "LDA": 5.35, "PBE0": 5.44, "ωB97M-V": 5.45, "Hartree–Fock": 5.59, "MP2": 5.39, "CCSD(T)": 5.45, "ZBL": 5.54, "Kr–C": 4.91, "Molière": 5.36}, "formulas'_errors_in_%_of_r²SCAN's_area": {"ZBL": 1.8, "Kr–C": -9.7, "Molière": -1.5}, "nuclear_stopping": {"Ru on I": {"energy_in_the_laboratory_eV": 180, "eV_Å²": {"r²SCAN": 482.0, "ZBL": 491.0}}, "I on Ru": {"energy_in_the_laboratory_eV": 226, "eV_Å²": {"r²SCAN": 605.0, "ZBL": 616.0}}}}, {"energy_eV": 300, "area_Å²": {"r²SCAN": 3.53, "LDA": 3.49, "PBE0": 3.53, "ωB97M-V": 3.53, "Hartree–Fock": 3.58, "MP2": 3.52, "CCSD(T)": 3.54, "ZBL": 3.45, "Kr–C": 3.16, "Molière": 3.58}, "formulas'_errors_in_%_of_r²SCAN's_area": {"ZBL": -2.2, "Kr–C": -10.4, "Molière": 1.4}, "nuclear_stopping": {"Ru on I": {"energy_in_the_laboratory_eV": 539, "eV_Å²": {"r²SCAN": 938.0, "ZBL": 918.0}}, "I on Ru": {"energy_in_the_laboratory_eV": 677, "eV_Å²": {"r²SCAN": 1180.0, "ZBL": 1150.0}}}}, {"energy_eV": 1000, "area_Å²": {"r²SCAN": 1.96, "LDA": 1.95, "PBE0": 1.96, "ωB97M-V": 1.96, "Hartree–Fock": 1.98, "MP2": 1.96, "CCSD(T)": 1.97, "ZBL": 1.92, "Kr–C": 1.79, "Molière": 2.1}, "formulas'_errors_in_%_of_r²SCAN's_area": {"ZBL": -1.8, "Kr–C": -8.7, "Molière": 7.2}, "nuclear_stopping": {"Ru on I": {"energy_in_the_laboratory_eV": 1796, "eV_Å²": {"r²SCAN": 1740.0, "ZBL": 1710.0}}, "I on Ru": {"energy_in_the_laboratory_eV": 2256, "eV_Å²": {"r²SCAN": 2180.0, "ZBL": 2140.0}}}}, {"energy_eV": 3000, "area_Å²": {"r²SCAN": 1.07, "LDA": 1.06, "PBE0": 1.07, "ωB97M-V": 1.07, "Hartree–Fock": 1.07, "MP2": 1.07, "CCSD(T)": 1.07, "ZBL": 1.04, "Kr–C": 0.977, "Molière": 1.16}, "formulas'_errors_in_%_of_r²SCAN's_area": {"ZBL": -2.4, "Kr–C": -8.4, "Molière": 8.6}, "nuclear_stopping": {"Ru on I": {"energy_in_the_laboratory_eV": 5389, "eV_Å²": {"r²SCAN": 2840.0, "ZBL": 2770.0}}, "I on Ru": {"energy_in_the_laboratory_eV": 6767, "eV_Å²": {"r²SCAN": 3560.0, "ZBL": 3480.0}}}}]}, "electronic_states": {"about": "In r²SCAN. The screening is the energy as a share of the bare nuclei's repulsion. The spin is the excess of electrons with one spin over those with the other, or 2S. Where S² is well over S(S + 1), the determinant mixes several spin states, and its spin needn't be the true ground state's. Other methods' spins are given where their lowest configuration's differs. A dipole is positive if the second atom's end is. The next configuration's energy is over the lowest's, and is given only where one that was run lies within 1 eV. It has to differ in its numbers of σ, π, δ or φ electrons, or of doubly filled orbitals.", "values": [{"distance_Å": 0.35, "screening": 0.0921, "electrons": "36 σ, 39 π, 18 δ, 4 φ", "spin": 3, "S²": 3.77, "highest_filled_level_eV": -4.04, "dipole_D": -3.35, "spin_in_other_methods": {"Hartree–Fock": 5}, "next_configuration_eV": 0.53, "starts_tried": 17}, {"distance_Å": 0.4, "screening": 0.0726, "electrons": "36 σ, 38 π, 19 δ, 4 φ", "spin": 3, "S²": 3.76, "highest_filled_level_eV": -3.4, "dipole_D": -3.4, "starts_tried": 23}, {"distance_Å": 0.45, "screening": 0.059, "electrons": "36 σ, 38 π, 19 δ, 4 φ", "spin": 3, "S²": 3.76, "highest_filled_level_eV": -4.85, "dipole_D": -3.78, "next_configuration_eV": 0.09, "starts_tried": 20}, {"distance_Å": 0.5, "screening": 0.0488, "electrons": "36 σ, 39 π, 20 δ, 2 φ", "S²": 1.75, "highest_filled_level_eV": -4.94, "dipole_D": -4.15, "spin_in_other_methods": {"LDA": 3, "MP2": 3, "CCSD(T)": 3}, "next_configuration_eV": 0.25, "starts_tried": 32}, {"distance_Å": 0.6, "screening": 0.0335, "electrons": "37 σ, 40 π, 20 δ", "S²": 0.75, "highest_filled_level_eV": -3.83, "dipole_D": 0.47, "next_configuration_eV": 0.27, "starts_tried": 28}, {"distance_Å": 0.7, "screening": 0.0225, "electrons": "38 σ, 42 π, 17 δ", "spin": 3, "S²": 3.77, "highest_filled_level_eV": -2.93, "dipole_D": 0.63, "next_configuration_eV": 0.28, "starts_tried": 24}, {"distance_Å": 0.8, "screening": 0.0155, "electrons": "38 σ, 43 π, 16 δ", "S²": 0.76, "highest_filled_level_eV": -4.52, "dipole_D": 2.9, "next_configuration_eV": 0.65, "starts_tried": 9}, {"distance_Å": 0.9, "screening": 0.011, "electrons": "37 σ, 44 π, 16 δ", "S²": 0.76, "highest_filled_level_eV": -4.96, "dipole_D": 2.51, "starts_tried": 7}, {"screening": 0.00795, "electrons": "37 σ, 44 π, 16 δ", "S²": 0.76, "highest_filled_level_eV": -5.16, "dipole_D": 1.85, "starts_tried": 7}, {"distance_Å": 1.1, "screening": 0.00572, "electrons": "37 σ, 44 π, 16 δ", "S²": 0.76, "highest_filled_level_eV": -5.15, "dipole_D": 0.53, "next_configuration_eV": 0.07, "starts_tried": 13}, {"distance_Å": 1.2, "screening": 0.00406, "electrons": "38 σ, 43 π, 16 δ", "S²": 0.76, "highest_filled_level_eV": -4.44, "dipole_D": 0.73, "spin_in_other_methods": {"MP2": 3}, "next_configuration_eV": 0.22, "starts_tried": 17}, {"distance_Å": 1.3, "screening": 0.00285, "electrons": "39 σ, 42 π, 16 δ", "spin": 3, "S²": 3.76, "highest_filled_level_eV": -5.1, "dipole_D": 0.78, "next_configuration_eV": 0.97, "starts_tried": 18}, {"distance_Å": 1.4, "screening": 0.00199, "electrons": "40 σ, 41 π, 16 δ", "S²": 0.76, "highest_filled_level_eV": -4.77, "dipole_D": 0.18, "spin_in_other_methods": {"Hartree–Fock": 3}, "next_configuration_eV": 0.11, "starts_tried": 17}, {"distance_Å": 1.5, "screening": 0.00135, "electrons": "40 σ, 41 π, 16 δ", "S²": 0.76, "highest_filled_level_eV": -4.67, "dipole_D": -0.12, "spin_in_other_methods": {"Hartree–Fock": 3}, "next_configuration_eV": 0.14, "starts_tried": 18}, {"distance_Å": 1.6, "screening": 0.000885, "electrons": "40 σ, 42 π, 15 δ", "spin": 3, "S²": 3.77, "highest_filled_level_eV": -5.27, "dipole_D": -1.05, "next_configuration_eV": 0.33, "starts_tried": 21}, {"distance_Å": 1.8, "screening": 0.000302, "electrons": "40 σ, 42 π, 15 δ", "spin": 3, "S²": 3.77, "highest_filled_level_eV": -5.04, "dipole_D": -1.39, "next_configuration_eV": 0.89, "starts_tried": 16}, {"distance_Å": 2.0, "screening": 3.96e-06, "electrons": "40 σ, 42 π, 15 δ", "spin": 3, "S²": 3.77, "highest_filled_level_eV": -4.84, "dipole_D": -1.83, "next_configuration_eV": 0.5, "starts_tried": 19}, {"distance_Å": 2.2, "screening": -0.000141, "electrons": "40 σ, 42 π, 15 δ", "spin": 3, "S²": 3.77, "highest_filled_level_eV": -4.76, "dipole_D": -2.48, "next_configuration_eV": 0.24, "starts_tried": 25}, {"distance_Å": 2.4, "screening": -0.000205, "electrons": "40 σ, 42 π, 15 δ", "spin": 3, "S²": 3.77, "highest_filled_level_eV": -4.8, "dipole_D": -3.28, "next_configuration_eV": 0.08, "starts_tried": 26}]}, "convergence_with_the_basis": [{"distance_Å": 0.5, "r²SCAN_eV": {"double_zeta": 3316.3, "triple_zeta": 3278.4, "quadruple_zeta": 3260.1}, "triple_over_quadruple_in_%": 0.6}, {"distance_Å": 1.0, "r²SCAN_eV": {"double_zeta": 271.4, "triple_zeta": 266.8, "quadruple_zeta": 265.7}, "triple_over_quadruple_in_%": 0.4}, {"distance_Å": 1.5, "r²SCAN_eV": {"double_zeta": 30.96, "triple_zeta": 30.28, "quadruple_zeta": 30.13}, "triple_over_quadruple_in_%": 0.5}, {"distance_Å": 1.8, "r²SCAN_eV": {"double_zeta": 5.81, "triple_zeta": 5.625, "quadruple_zeta": 5.565}, "triple_over_quadruple_in_%": 1.1}], "against_VASP": {"about": "How close VASP's PAW files can come. These are other runs than those above: r²SCAN without spin and with Fermi smearing of 0.3 eV, for the pair and its atoms, so that both codes treat spin and occupations alike. The values are free energies. VASP had its PBE-made files, a cubic box of 11 Å and the stated cutoff. Its error is against PySCF with all electrons, and includes those of its frozen cores, its overlapping spheres, its cutoff and its box, and that of PySCF's basis. The box's reached 3.5% in tests with Cs, at 3 eV. VASP's error is given as a percentage only where the all-electron repulsion is over 3 eV. A null is a run that didn't converge or finish, as VASP's may not where its spheres overlap far.", "values": [{"distance_Å": 1.0, "all_electrons_eV": 265.7, "VASP_eV": {"Ru and I at 400 eV": 77.87, "Ru_pv and I at 400 eV": 114.2, "Ru_sv_GW and I_sv_GW at 900 eV": 282.6}, "error_in_%": {"Ru and I at 400 eV": -70.7, "Ru_pv and I at 400 eV": -57.0, "Ru_sv_GW and I_sv_GW at 900 eV": 6.4}}, {"distance_Å": 1.1, "all_electrons_eV": 173.1, "VASP_eV": {"Ru and I at 400 eV": 58.05, "Ru_pv and I at 400 eV": 81.87, "Ru_sv_GW and I_sv_GW at 900 eV": 176.8}, "error_in_%": {"Ru and I at 400 eV": -66.5, "Ru_pv and I at 400 eV": -52.7, "Ru_sv_GW and I_sv_GW at 900 eV": 2.1}}, {"distance_Å": 1.2, "all_electrons_eV": 112.2, "VASP_eV": {"Ru and I at 400 eV": 45.0, "Ru_pv and I at 400 eV": 60.66, "Ru_sv_GW and I_sv_GW at 900 eV": 113.7}, "error_in_%": {"Ru and I at 400 eV": -59.9, "Ru_pv and I at 400 eV": -45.9, "Ru_sv_GW and I_sv_GW at 900 eV": 1.3}}, {"distance_Å": 1.3, "all_electrons_eV": 72.66, "VASP_eV": {"Ru and I at 400 eV": 35.93, "Ru_pv and I at 400 eV": 45.77, "Ru_sv_GW and I_sv_GW at 900 eV": 73.83}, "error_in_%": {"Ru and I at 400 eV": -50.6, "Ru_pv and I at 400 eV": -37.0, "Ru_sv_GW and I_sv_GW at 900 eV": 1.6}}, {"distance_Å": 1.4, "all_electrons_eV": 46.26, "VASP_eV": {"Ru and I at 400 eV": 28.74, "Ru_pv and I at 400 eV": 33.86, "Ru_sv_GW and I_sv_GW at 900 eV": 47.0}, "error_in_%": {"Ru and I at 400 eV": -37.9, "Ru_pv and I at 400 eV": -26.8, "Ru_sv_GW and I_sv_GW at 900 eV": 1.6}}, {"distance_Å": 1.5, "all_electrons_eV": 28.81, "VASP_eV": {"Ru and I at 400 eV": 21.46, "Ru_pv and I at 400 eV": 23.5, "Ru_sv_GW and I_sv_GW at 900 eV": 29.09}, "error_in_%": {"Ru and I at 400 eV": -25.5, "Ru_pv and I at 400 eV": -18.4, "Ru_sv_GW and I_sv_GW at 900 eV": 1.0}}, {"distance_Å": 1.6, "all_electrons_eV": 17.36, "VASP_eV": {"Ru and I at 400 eV": 14.39, "Ru_pv and I at 400 eV": 15.18, "Ru_sv_GW and I_sv_GW at 900 eV": 17.38}, "error_in_%": {"Ru and I at 400 eV": -17.1, "Ru_pv and I at 400 eV": -12.6, "Ru_sv_GW and I_sv_GW at 900 eV": 0.1}}, {"distance_Å": 1.8, "all_electrons_eV": 4.85, "VASP_eV": {"Ru and I at 400 eV": 4.31, "Ru_pv and I at 400 eV": 4.451, "Ru_sv_GW and I_sv_GW at 900 eV": 4.78}, "error_in_%": {"Ru and I at 400 eV": -11.1, "Ru_pv and I at 400 eV": -8.2, "Ru_sv_GW and I_sv_GW at 900 eV": -1.4}}, {"distance_Å": 2.0, "all_electrons_eV": -0.495, "VASP_eV": {"Ru and I at 400 eV": -0.65, "Ru_pv and I at 400 eV": -0.639, "Ru_sv_GW and I_sv_GW at 900 eV": -0.544}}, {"distance_Å": 2.2, "all_electrons_eV": -2.598, "VASP_eV": {"Ru and I at 400 eV": -2.665, "Ru_pv and I at 400 eV": -2.662, "Ru_sv_GW and I_sv_GW at 900 eV": -2.622}}, {"distance_Å": 2.4, "all_electrons_eV": -3.221, "VASP_eV": {"Ru and I at 400 eV": -3.253, "Ru_pv and I at 400 eV": -3.244, "Ru_sv_GW and I_sv_GW at 900 eV": -3.228}}]}, "run_times": ["a free atom's levels in PySCF, in r²SCAN and then Hartree–Fock, to choose its frozen core, 2 runs (1 atoms): 10 to 31 s each on 16 vCPUs (AMD EPYC).", "all-electron runs of a free atom in PySCF: a search of its configurations in r²SCAN, and then LDA, PBE0, ωB97M-V, Hartree–Fock, MP2 and CCSD(T), 2 runs (1 atoms): 57 to 129 s each on 16 vCPUs (AMD EPYC).", "all-electron runs of the pair at each distance in PySCF: a search of its configurations in r²SCAN, and then LDA, PBE0, ωB97M-V, Hartree–Fock, MP2 and CCSD(T) (2 atoms): 6,142 s on 32 vCPUs (AMD EPYC).", "a search of the pair's configurations, in all-electron Hartree–Fock in PySCF (2 atoms): 2,436 s on 16 vCPUs (Intel Xeon).", "all-electron runs of a free atom in PySCF, from each high-spin filling of its s and d orbitals: r²SCAN, LDA, PBE0, ωB97M-V, Hartree–Fock, MP2 and CCSD(T) (1 atoms): 512 s on 16 vCPUs (AMD EPYC).", "all-electron r²SCAN single points without spin in PySCF, of the pair and its atoms (2 atoms): 206 s on 16 vCPUs (AMD EPYC)."]}